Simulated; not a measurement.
{"formula": "BaCu2GeS4", "space_group": "P3_121", "property": "point defect", "of": {"defect": "Al on Ge's site"}, "method": {"name": "r²SCAN supercell at one k-point, searched from several starting structures in PBEsol, corrected for its size, and set against HSE06's band edges", "program": "VASP 6.6.1, with our DFT code for the band edges and the permittivity, and pydefect 0.10.1 for the correction", "known_error": "Twenty-four acceptors' levels were 0.26 eV from measured ones on average, and mostly too deep; formation energies were 0.5 eV off for Schottky and Frenkel pairs, nearly all in halides, and a like calculation of neutral oxygen vacancies was 0.8 eV off."}, "notes": ["Charges from +1 to −1 were calculated, in a supercell of 72 atoms whose images lie 10.8 Å apart. There, at one mean-value k-point, away from Γ, VASP relaxed nine defect structures with PBEsol, and then, with r²SCAN, the best at each charge that the defect held. A relaxation stops, often at its first step in the second functional, once it is predicted to gain under 4 meV more in the first or 8 meV in the second, and that gain is counted. One that runs out of steps may have up to 50 meV left. The size correction (after Kumagai and Oba) uses a static permittivity of 10.3 to 10.4 by axis.", "Only the nearest neighbours are listed, so longer bonds may be left out.", "The remaining notes are on the crystal's structure and ground state.", "A measured crystal that otherwise matches it is reported with a distortion to a lower symmetry, which the calculated one lacks.", "r²SCAN puts Cu's and Ag's filled d levels too high, so such a compound's gap is typically 0.6 to 1.1 eV too narrow, and can close."], "values": {"host_band_gap_eV": 2.39, "stable_charges": [0, -1], "transition_levels": [{"charges": "0/-1", "above_valence_band_eV": 0.1, "below_conduction_band_eV": 2.29, "kind": "shallow acceptor"}], "formation_energy_with_fermi_level_at_valence_band_top_eV": {"+1": 1.07, "0": 0.89, "-1": 0.99}, "formation_energy_with_fermi_level_in_mid_gap_eV": -0.2, "growth_for_these_energies": {"favours_the_defect": "most", "chemical_potentials_from_elements_at_0_K_eV": {"Al": -2.54, "Ge": -0.68}, "in_equilibrium_with": ["solid Cu₃GeS₄ from Alexandria", "solid Ba₂Al₂S₅ (structure by analogy)", "solid BaCu₃S₃ from Alexandria"]}}, "structure": {"cell": {"a": 6.229, "c": 15.446}, "sites": [["Ba", "3a", 0.4318, 0, "1/3"], ["Cu", "6c", 0.0684, 0.4218, 0.4221], ["Ge", "3b", 0.2886, 0, "5/6"], ["S", "6c", 0.0461, 0.5306, 0.0528], ["S", "6c", 0.0944, 0.7632, 0.498]], "relaxed_in": "r²SCAN", "starting_structure": "a measured one from the Crystallography Open Database"}, "ground_state": {"method": "r²SCAN", "program": "our DFT code", "energy_above_hull_meV_per_atom": 0, "magnetic_order": "none"}, "notes_on_the_results": {"notes": ["Aligned by the mean electrostatic potential, HSE06's valence-band top lies 0.67 eV below r²SCAN's, and its conduction-band bottom 0.24 eV above r²SCAN's, whose gap is 1.48 eV with the supercell's settings. Unless it is said below, a deep level stays put while those edges move, so its depth changes by that edge's shift.", "The level (0/−1) is shallow: no deeper state of its hole was found by a search that began in PBEsol, and a hydrogen-like model with a calculated band mass of 0.77 free-electron masses binds it by roughly 0.098 eV. No positive state was found to be stable in the gap (though the crossing (+1/−1) lies only 0.04 eV inside the valence band).", "At a charge of −1, it has 4 S at 2.25 Å, where Ge had 4 S at 2.24 Å.", "At a charge of +1 it or the atoms near it can rearrange, but the best such structure that was found misses being stable by 0.18 eV where it comes nearest: it has 4 S at 2.16 to 2.29 Å, where Ge had 4 S at 2.24 Å, and lies 0.3 Å off the site, and 2 S atoms have moved 0.8 Å off their sites, and two S have formed a bond of 2.17 Å.", "With the Fermi level less than 1.40 eV below the conduction-band bottom its energy is below zero, so it would form until it had pushed the Fermi level back.", "The remaining notes are on the crystal's structure and ground state.", "The crystal's relaxation began in space group P3_1 with 24 atoms in the primitive cell, and ended within 0.03 Å of the higher symmetry of space group P3_121."]}, "run_times": {"this_property": ["Our DFT code, r²SCAN single point (24 atoms, 36 k-points): 27 s on 4 vCPUs (Intel Xeon Platinum 8259CL).", "Our DFT code, HSE06 single point with band energies (24 atoms, 36 k-points, bands at 1 k-point): 4.3 min on 16 vCPUs (AMD EPYC).", "Our DFT code, r²SCAN single point with band energies (24 atoms, 50 k-points, bands at 4 k-points): 38 s on 4 vCPUs (Intel Xeon Platinum 8488C).", "Our DFT code, r²SCAN DFPT Γ-point phonons, permittivity and Born charges with their ground state (24 atoms, 50 k-points, further k-points of its own for the field's response): 4.0 min on 16 vCPUs (AMD EPYC).", "pydefect, finite-size charge corrections, 9 runs: 2 to 3 s each on 4 vCPUs (AMD EPYC), summing to 22 s.", "Its runs, timed or not, include those on the perfect crystal, and any on an element, but not those behind its hull of competing phases."]}}